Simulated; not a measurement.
{"material": "amorphous SiO₂/largely crystalline HfO₂ with an oxide layer of 50% Cs and 50% Nb", "family": "dipole layers between amorphous silica and largely crystalline hafnia", "design": {"dopant": "Cs", "codopant": "Nb", "share": 50}, "added_cations_1e14_per_cm2": {"Cs": 3.63, "Nb": 3.63}, "method": "Learned potentials made this structure. NEP89 quenched the two films, and PET-MAD relaxed them, and then, with every mass set to 25 u, melted the middle of the stack at 5000 K, held it at 3200 K for 4.5 ps, cooled it to 1400 K in 9 ps and then to 100 K, and relaxed it. r²SCAN at 500 eV (PAW, Γ point, dipole correction) then relaxed it for up to 12 steps, towards 0.12 eV/Å. Atoms tagged 0 stayed where the potentials put them, and those tagged 2 moved as one body. The undoped stacks' and crystalline oxides' values were calculated beforehand in the DFT code, with the same PAW files. A threshold shift is the vacuum step of a blank, which is the same stack with a layer of HfO₂, less this stack's.", "check_against_measurements": "This method missed its check: for six elements, differences between mean shifts were 0.32 V off, where 0.25 was allowed and predicting no change gives 0.44. That supports a large change's direction, and not its size. The other quantities are unchecked. No measured shift was compared for Cs. No measured shift was compared for Nb.", "limits": "There is no silicon channel, gate metal or fixed charge, and the layer was put at the interface by hand. The potentials have no explicit long-range electrostatics. PET-MAD's energies favour large dipoles more than r²SCAN's do, so it probably exaggerates differences between layers. The slab's free faces can set its gap. The melt's height is fixed by an assumed volume for each oxide, which the added thickness mostly repeats.", "note": "This is one small glass. Its step scatters from glass to glass by 0.6 to 1.2 V, depending on the layer, so only the mean of many is a prediction. A state's shares are as the DFT code divides it among the atoms, and another division would give other shares.", "zero_of_the_shifts": "The blank only adds HfO₂ to HfO₂, which should shift nothing, yet its vacuum step lies 0.26 ± 0.05 V from that of the stack with no layer, for an unknown cause. So the zero of these shifts is unsure by about that much, and those from the blank were mostly more negative than the measured ones.", "threshold_shift_of_all_cells_V": {"mean": -1.12, "standard_error": 0.103, "cells": 126, "mean_from_the_stack_with_no_layer": -0.86}, "r2SCAN": {"vacuum_step_hafnia_less_silica_eV": -0.26, "slab_gap_eV": 3.405, "highest_filled_state_shares": {"Si": 0.0, "O": 0.93, "Hf": 0.02, "Cs": 0.01, "Nb": 0.04}, "lowest_empty_state_shares": {"Si": 0.02, "O": 0.3, "Hf": 0.0, "Cs": 0.0, "Nb": 0.67}, "threshold_shift_V": -1.248, "largest_force_left_eV_per_angstrom": 0.068, "dopants": {"Cs": {"effective_coordination_number": 6.41, "oxygen_bond_angstrom": 3.054, "share_of_its_oxygens_on_Si": 0.29, "share_of_its_oxygens_on_Hf": 0.48}, "Nb": {"effective_coordination_number": 4.16, "oxygen_bond_angstrom": 1.898, "share_of_its_oxygens_on_Si": 0.24, "share_of_its_oxygens_on_Hf": 0.47}}, "Si_O_Si_bridges": 46, "oxygens_on_one_Si": 4, "O_O_bonds": 0}, "structure_from_the_learned_potentials": {"cell_angstrom": [10.5, 10.5, 30.0], "elements": "Si O O O O O O Si O Si O O Si O Si Si O O O O O O O Si O Si Si Si O Si O O Si O Si O O O Si Si O O O O O O Si Si O O O O O O Si Si O O O O O Si Si O O O O Si O Si O Si O Hf Hf O Hf Hf Hf O O Hf Hf O O Hf Hf O Hf O O O O O O O Hf O Hf Hf O O O Hf O O O O O O Hf O O Hf O O O Hf O O O Hf O O O Hf O Hf O O O O O O O Hf Hf O Hf Hf O O O O O O Cs O O Nb Nb O Nb Cs Nb O Cs O O O Cs O O O", "tags": "00010101010100010110011010101001110000010110100111100011001011001011111012222121222122121121212221111221221122111111122222211221112121211221211111111111111111111111", "positions_angstrom": [[4.192, 7.309, 6.164], [10.113, 2.678, 6.84], [5.676, 0.878, 5.042], [5.088, 4.077, 11.944], [7.445, 2.252, 6.548], [5.583, 6.721, 12.058], [2.158, 2.069, 6.319], [5.054, 8.255, 11.781], [2.629, 6.923, 5.937], [1.46, 2.131, 12.37], [1.363, 6.406, 8.265], [3.105, 5.742, 11.621], [7.486, 5.762, 8.499], [6.693, 7.176, 8.386], [5.198, 10.013, 5.861], [8.379, 0.32, 9.62], [8.448, 8.192, 6.298], [7.746, 5.189, 10.013], [8.925, 6.886, 11.715], [10.499, 6.681, 5.897], [5.989, 3.708, 5.174], [3.818, 2.675, 10.278], [10.047, 7.939, 9.665], [3.377, 1.341, 7.114], [2.214, 0.904, 16.348], [1.363, 6.176, 6.637], [9.662, 0.158, 12.259], [5.959, 2.256, 5.925], [1.138, 7.289, 11.18], [1.162, 3.162, 7.0], [6.44, 9.789, 6.883], [9.154, 4.406, 12.304], [0.614, 6.662, 9.651], [9.615, 0.283, 10.656], [8.837, 1.728, 7.145], [5.156, 6.067, 5.805], [8.263, 9.516, 8.701], [6.666, 4.734, 7.545], [5.213, 7.354, 9.002], [10.333, 4.561, 13.471], [4.788, 8.552, 5.258], [5.557, 1.529, 12.268], [4.897, 5.889, 9.723], [4.737, 2.256, 7.025], [6.995, 0.468, 10.432], [1.644, 3.34, 8.556], [6.424, 5.077, 5.951], [6.681, 0.374, 11.999], [8.136, 0.521, 12.802], [3.092, 2.106, 12.711], [1.095, 5.846, 16.541], [8.926, 6.031, 7.815], [8.643, 1.626, 8.753], [3.774, 10.405, 6.531], [4.402, 2.606, 11.794], [9.001, 5.396, 11.034], [4.245, 7.67, 7.762], [7.83, 5.786, 5.45], [5.07, 8.483, 10.158], [1.404, 4.589, 6.314], [0.66, 5.948, 13.42], [10.096, 7.94, 11.334], [8.938, 6.659, 6.305], [8.978, 0.225, 6.533], [0.405, 0.978, 12.913], [2.813, 1.052, 8.612], [10.361, 5.298, 10.126], [2.398, 2.3, 9.558], [1.359, 2.021, 10.763], [4.662, 5.548, 11.321], [6.053, 9.421, 12.394], [8.029, 9.513, 7.09], [7.392, 1.625, 20.439], [9.496, 1.58, 24.531], [4.249, 9.413, 23.43], [0.75, 7.974, 24.954], [5.998, 1.578, 24.532], [0.734, 3.258, 19.555], [9.496, 6.829, 24.53], [8.89, 6.2, 16.925], [2.498, 8.297, 23.138], [7.746, 9.416, 23.433], [2.498, 6.826, 24.527], [4.366, 1.681, 20.754], [0.744, 5.534, 24.897], [0.748, 4.163, 23.428], [9.558, 5.893, 20.856], [7.742, 5.536, 24.903], [2.421, 0.609, 20.906], [0.716, 9.706, 21.271], [7.749, 2.728, 24.957], [9.386, 9.787, 19.302], [5.998, 3.049, 23.142], [2.464, 7.42, 19.272], [7.749, 7.978, 24.958], [4.247, 7.974, 24.956], [7.746, 4.166, 23.431], [4.479, 2.112, 17.836], [7.78, 8.357, 19.705], [5.881, 0.292, 20.869], [7.749, 9.679, 21.328], [2.498, 3.046, 23.136], [4.246, 2.725, 24.956], [4.457, 8.052, 18.872], [7.743, 0.287, 24.906], [9.486, 0.327, 22.946], [6.261, 7.006, 18.984], [4.186, 9.671, 17.547], [0.75, 2.725, 24.955], [2.493, 0.322, 22.945], [2.554, 5.964, 20.802], [7.706, 6.949, 21.138], [4.394, 6.927, 20.723], [4.147, 3.268, 19.534], [4.135, 9.717, 21.316], [2.572, 4.561, 19.34], [7.809, 4.397, 21.201], [0.748, 9.413, 23.429], [9.496, 8.301, 23.142], [5.993, 0.326, 22.946], [0.744, 0.284, 24.899], [4.248, 4.164, 23.429], [2.494, 5.572, 22.944], [5.972, 4.202, 19.277], [4.29, 4.447, 21.303], [5.998, 6.826, 24.53], [5.992, 5.575, 22.944], [6.042, 5.721, 20.751], [2.397, 2.022, 19.259], [0.791, 7.005, 21.068], [4.248, 0.283, 24.901], [8.149, 3.499, 17.328], [5.999, 8.299, 23.142], [6.051, 9.505, 19.346], [9.485, 5.576, 22.945], [7.906, 3.316, 19.358], [9.435, 0.631, 20.776], [9.497, 3.05, 23.142], [2.498, 1.577, 24.529], [0.698, 8.491, 19.546], [4.247, 5.532, 24.9], [9.501, 7.314, 19.366], [0.573, 3.44, 17.554], [0.727, 4.482, 21.261], [9.724, 4.202, 14.905], [3.603, 8.36, 12.469], [9.795, 0.689, 16.517], [0.885, 8.562, 17.437], [9.549, 2.059, 19.325], [3.164, 0.696, 17.827], [9.65, 4.618, 16.839], [3.533, 5.925, 14.207], [2.005, 7.39, 16.567], [2.837, 3.676, 15.756], [2.426, 6.814, 13.201], [0.717, 1.731, 21.101], [4.162, 10.194, 14.62], [0.974, 3.461, 13.081], [2.013, 8.03, 14.752], [10.014, 9.084, 12.459], [6.208, 5.736, 16.001], [2.186, 10.075, 19.208], [9.539, 4.64, 19.253], [3.85, 7.11, 17.135]]}, "structure_after_r2SCAN": {"cell_angstrom": [10.5, 10.5, 30.0], "elements": "Si O O O O O O Si O Si O O Si O Si Si O O O O O O O Si O Si Si Si O Si O O Si O Si O O O Si Si O O O O O O Si Si O O O O O O Si Si O O O O O Si Si O O O O Si O Si O Si O Hf Hf O Hf Hf Hf O O Hf Hf O O Hf Hf O Hf O O O O O O O Hf O Hf Hf O O O Hf O O O O O O Hf O O Hf O O O Hf O O O Hf O O O Hf O Hf O O O O O O O Hf Hf O Hf Hf O O O O O O Cs O O Nb Nb O Nb Cs Nb O Cs O O O Cs O O O", "tags": "00010101010100010110011010101001110000010110100111100011001011001011111012222121222122121121212221111221221122111111122222211221112121211221211111111111111111111111", "positions_angstrom": [[4.192, 7.309, 6.164], [10.113, 2.678, 6.84], [5.676, 0.878, 5.042], [5.018, 4.124, 11.957], [7.445, 2.252, 6.548], [5.512, 6.773, 12.055], [2.158, 2.069, 6.319], [4.992, 8.304, 11.769], [2.629, 6.923, 5.937], [1.422, 2.123, 12.374], [1.363, 6.406, 8.265], [3.031, 5.794, 11.574], [7.486, 5.762, 8.499], [6.693, 7.176, 8.386], [5.198, 10.013, 5.861], [8.354, 0.325, 9.623], [8.448, 8.192, 6.298], [7.735, 5.163, 9.991], [8.883, 6.865, 11.686], [10.499, 6.681, 5.897], [5.989, 3.708, 5.174], [3.803, 2.676, 10.282], [10.001, 7.921, 9.643], [3.377, 1.341, 7.114], [1.892, 1.156, 16.179], [1.363, 6.176, 6.637], [9.626, 0.15, 12.259], [5.959, 2.256, 5.925], [1.101, 7.331, 11.164], [1.162, 3.162, 7.0], [6.44, 9.789, 6.883], [9.109, 4.378, 12.272], [0.595, 6.668, 9.649], [9.585, 0.278, 10.657], [8.837, 1.728, 7.145], [5.156, 6.067, 5.805], [8.263, 9.516, 8.701], [6.666, 4.734, 7.545], [5.213, 7.354, 9.002], [10.261, 4.562, 13.456], [4.788, 8.552, 5.258], [5.541, 1.581, 12.265], [4.888, 5.9, 9.724], [4.737, 2.256, 7.025], [6.969, 0.479, 10.427], [1.644, 3.34, 8.556], [6.424, 5.077, 5.951], [6.643, 0.407, 11.996], [8.104, 0.541, 12.795], [3.053, 2.139, 12.713], [0.815, 6.06, 16.615], [8.926, 6.031, 7.815], [8.643, 1.626, 8.753], [3.774, 10.405, 6.531], [4.367, 2.643, 11.808], [8.981, 5.375, 11.017], [4.245, 7.67, 7.762], [7.83, 5.786, 5.45], [5.048, 8.501, 10.137], [1.404, 4.589, 6.314], [0.627, 5.92, 13.381], [10.041, 7.932, 11.315], [8.938, 6.659, 6.305], [8.978, 0.225, 6.533], [0.399, 0.932, 12.89], [2.813, 1.052, 8.612], [10.354, 5.298, 10.119], [2.39, 2.299, 9.567], [1.342, 2.015, 10.76], [4.591, 5.594, 11.33], [5.988, 9.468, 12.388], [8.029, 9.513, 7.09], [6.943, 1.93, 20.29], [9.085, 1.908, 24.428], [3.837, 9.741, 23.327], [0.338, 8.302, 24.852], [5.586, 1.906, 24.429], [0.348, 3.536, 19.489], [9.085, 7.157, 24.427], [8.625, 6.444, 16.657], [2.087, 8.625, 23.035], [7.335, 9.744, 23.33], [2.087, 7.154, 24.424], [3.971, 1.984, 20.68], [0.333, 5.862, 24.794], [0.336, 4.491, 23.326], [9.163, 6.195, 20.743], [7.331, 5.864, 24.801], [2.016, 0.903, 20.801], [0.292, 10.013, 21.166], [7.337, 3.056, 24.854], [8.98, 10.086, 19.202], [5.586, 3.377, 23.039], [2.062, 7.726, 19.091], [7.337, 8.305, 24.855], [3.836, 8.302, 24.853], [7.335, 4.494, 23.328], [4.082, 2.38, 17.756], [7.388, 8.652, 19.637], [5.479, 0.594, 20.764], [7.348, 10.007, 21.23], [2.086, 3.374, 23.034], [3.834, 3.053, 24.853], [4.119, 8.324, 18.805], [7.331, 0.615, 24.803], [9.074, 0.655, 22.843], [5.914, 7.276, 18.913], [3.727, 9.941, 17.528], [0.339, 3.053, 24.852], [2.082, 0.65, 22.842], [2.146, 6.27, 20.689], [7.313, 7.26, 21.075], [3.99, 7.221, 20.612], [3.758, 3.561, 19.459], [3.712, 10.012, 21.167], [2.181, 4.859, 19.252], [7.425, 4.71, 21.073], [0.337, 9.741, 23.326], [9.085, 8.629, 23.039], [5.581, 0.654, 22.843], [0.333, 0.612, 24.796], [3.836, 4.492, 23.326], [2.083, 5.9, 22.841], [5.58, 4.493, 19.174], [3.896, 4.756, 21.2], [5.586, 7.154, 24.428], [5.58, 5.903, 22.841], [5.656, 6.014, 20.658], [2.023, 2.328, 19.193], [0.397, 7.323, 20.926], [3.837, 0.611, 24.798], [7.788, 3.782, 17.223], [5.587, 8.627, 23.039], [5.675, 9.794, 19.236], [9.074, 5.904, 22.842], [7.511, 3.612, 19.256], [9.048, 0.916, 20.69], [9.086, 3.378, 23.039], [2.086, 1.905, 24.426], [0.277, 8.798, 19.411], [3.836, 5.86, 24.797], [9.081, 7.598, 19.244], [0.24, 3.624, 17.489], [0.321, 4.809, 21.162], [9.601, 4.283, 14.884], [3.534, 8.43, 12.435], [9.423, 0.937, 16.454], [0.478, 8.82, 17.302], [9.146, 2.364, 19.275], [2.737, 0.994, 17.725], [9.341, 4.841, 16.78], [3.508, 6.022, 14.131], [1.7, 7.609, 16.622], [2.534, 3.933, 15.716], [2.349, 6.902, 13.192], [0.326, 2.043, 21.027], [4.003, 10.249, 14.653], [0.872, 3.417, 13.1], [1.856, 8.06, 14.732], [9.929, 9.067, 12.44], [5.907, 5.893, 15.986], [1.647, 10.434, 19.07], [9.172, 4.94, 19.112], [3.586, 7.347, 17.089]]}, "run_times": ["melt and quench of 2 cells with the learned potential PET-MAD, 64 runs (164 atoms): 2,175 to 7,073 s each on 4 vCPUs (AMD EPYC, Intel Xeon).", "r²SCAN relaxation, 127 runs (164 atoms): 113 to 1,420 s each on 16 vCPUs (AMD EPYC, Intel Xeon).", "HSE06 single point, 4 runs (164 atoms): 481 to 994 s each on 16 vCPUs (AMD EPYC, Intel Xeon)."]}